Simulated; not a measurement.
{"formula": "Zr6RhTe2", "space_group": "P-62m", "property": "dilute substitutional solute", "of": {"solute": "Sn"}, "method": {"name": "r²SCAN supercell, relaxed in a fixed cell and corrected for its strain", "program": "dft", "known_error": "In pure non-magnetic metals, plain r²SCAN missed 22 measured heats of solution by 0.13 eV on average and up to 0.5, 32 changes of volume by 0.6 Å³ and up to 3.8, with transition metals' the worst, and 18 bindings with a vacancy by 0.07 eV and up to 0.2, and all three heats at saturation were 0.3 to 0.7 eV too high; no compound was checked."}, "notes": ["One atom of Sn took the place of one of Te or Rh or Zr in a supercell of 54 atoms that repeats every 10.7 Å, and the atoms were relaxed in the fixed cell. Each of four unlike sites was calculated.", "An element's sites are numbered in the order in which the structure lists them.", "The values leave out spin–orbit coupling."], "values": {"replaces": "Te", "heat_of_solution_from_its_element_eV": -1.95, "chemical_potential_of_the_replaced_atom_for_that_heat_from_its_element_eV": -2.42, "heat_of_solution_at_saturation_eV": -0.24, "change_of_volume_Å3_per_solute_atom": 0.8}, "structure": {"cell": {"a": 7.829, "c": 3.682}, "sites": [["Zr", "3f", 0.4083, 0, 0], ["Zr", "3g", 0.7538, 0, 0.5], ["Rh", "1a", 0, 0, 0], ["Te", "2d", "1/3", "2/3", 0.5]], "relaxed_in": "r²SCAN", "starting_structure": "a calculated one, made by putting other elements into a structure from the Materials Project or the Crystallography Open Database and relaxing it with the learned potential PET-OMat"}, "ground_state": {"method": "r²SCAN", "program": "dft", "energy_above_hull_meV_per_atom": 0, "magnetic_order": "none"}, "notes_on_the_results": {"notes": ["Its heat of solution on Te is −1.95 eV, counted from grey Sn (space group Fd-3m), so dissolving it gives off heat. That is for the growth of the host that favours the solute most, with a chemical potential, counted from the element at 0 K, of −2.42 eV for Te, in equilibrium with elemental Zr and solid Zr₇Rh₃ from Alexandria. The heat would be −0.87 eV on Rh, 0.53 eV on Zr2 and 1.13 eV on Zr1, in the growth that favours each. So those differences needn't be site preferences. The Sn prefers the site of Te to that of Rh by 1.31 eV where the host is grown poorest in Te, the site of Te to that of Rh by 0.97 eV where it is poorest in Rh, and the site of Te to that of Rh by 1.03 eV where it is poorest in Zr. At saturation the heat on Te is −0.24 eV, with chemical potentials, counted from the elements at 0 K, of −1.69 eV for Sn and −2.40 eV for Te, in equilibrium with solid Zr₆RhSn₂ (structure by analogy). That heat depends on how stable solid Zr₆RhSn₂ really is, for which only a predicted structure was used. With little or no cost even then, it may dissolve far beyond the dilute limit, or form a compound that isn't listed. r²SCAN puts grey tin about 0.1 eV too low beside the metal, which raises a heat that is counted from it.", "With the Sn on Te, relaxing moves the nearest atoms: 9 Zr by 0.01 Å outwards. The Sn stays on the site, and as nearest neighbours has 9 Zr at 3.01 Å. By the cell's stress and the host's bulk modulus, each atom of Sn would swell the crystal by 0.8 Å³, or 4% of a mean atom's volume. This state has no moments, and no run started with one on the solute.", "On Rh the Sn would change the volume by +9.5 Å³, and has 9 Zr at 2.83 to 3.12 Å. On Zr2 it would change the volume by +0.1 Å³, and has 2 Rh at 2.68 Å, 4 Zr at 3.23 Å and 2 Te at 3.25 Å. On Zr1 it would change the volume by +4.2 Å³, and has 1 Rh at 2.87 Å, 6 Zr at 3.11 to 3.36 Å and 4 Te at 3.21 Å.", "No site between the atoms was calculated. Each cell was relaxed again after the Sn had been pushed 0.3 Å off its place, so that no symmetry could hold it. That gained no more than 0.02 eV. A lower form may still have been missed. Zero-point motion and the entropy of vibrations are left out."]}, "run_times": {"this_property": ["Choice of a supercell: 3 s on 16 vCPUs (AMD EPYC).", "r²SCAN single point, 11 runs: from 35 s (9 atoms, 1,050 k-points) to 6.2 min (54 atoms, 175 k-points) on 16 vCPUs, summing to 34 min.", "r²SCAN relaxation in a fixed cell, 12 runs (54 atoms, 3×3×3 k-mesh): from 62 s to 3.1 min (both of those: 5 steps) on 16 vCPUs, summing to 21 min.", "Together these used 15 vCPU-hours.", "Its runs, timed or not, include those on the perfect crystal, but not any shared ones behind its elements' energies and its competing phases."]}}